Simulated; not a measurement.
{"formula": "Y6Bi3Sb2Se", "space_group": "C2/m", "property": "relaxed structure and formation energy", "method": {"name": "r²SCAN+rVV10", "program": "dft"}, "notes": ["A learned potential took the relaxation's first steps, and DFT finished it. No distortion of lower symmetry was looked for, except any that an order of spins or orbitals brings, so the crystal may be unstable against one.", "The values with spin–orbit coupling rest on a further run, with no atom moved. All the others leave it out.", "The hull is built from a list of measured and predicted phases of these elements, in the same method. Most of those were relaxed by a learned potential and then loosely by DFT, which in a few left the potential's cell as it was.", "In our tests the cohesive energies of 22 transition metals missed by 0.4 eV per atom on average, and a compound carries its elements' errors in proportion.", "Without spin–orbit coupling, which lowers free atoms of Tl, Pb, Bi and Po, the cohesive energy is too high.", "The states at the Fermi level are averaged over about 0.1 eV.", "A label such as Y1 counts that element's sites, in the structure's order.", "The formation energy is relative to hcp Y (ferromagnetic in r²SCAN+rVV10, unlike the real metal; the moments lower that metal by about 40 meV per Y atom), rhombohedral Bi, rhombohedral Sb and trigonal Se.", "Our list of phases has no other structure of this formula, so none was compared."], "values": {"formation_energy_eV_per_atom": -1.379, "energy_above_hull_meV_per_atom": 9, "cohesive_energy_eV_per_atom": 4.88, "band_gap_eV": 0.0, "states_at_fermi_level_per_eV_per_atom": 0.2, "unenhanced_sommerfeld_coefficient_mJ_per_K2_per_mol_of_atoms": 0.46, "density_g_per_cm3": 6.99, "volume_Å3_per_atom": 29.37, "magnetic_order": "none", "formation_energy_with_spin_orbit_eV_per_atom": -1.369, "band_gap_with_spin_orbit_eV": 0.0, "states_at_fermi_level_with_spin_orbit_per_eV_per_atom": 0.22, "dimensions_of_bonding": 3, "is_polar": false, "nearest_neighbours_Å": {"Y–Se": 3.01, "Y–Sb": 3.05, "Y–Bi": 3.1}, "neighbours": {"Y1": "1 Se at 3.01 Å, 2 Sb at 3.06 Å and 3 Bi (2 at 3.10 and 1 at 3.15 Å)", "Y2": "3 Sb (2 at 3.07 and 1 at 3.09 Å) and 3 Bi (1 at 3.10 and 2 at 3.12 Å)", "Y3": "2 Se at 3.04 Å, 1 Sb at 3.05 Å and 3 Bi (1 at 3.10 and 2 at 3.13 Å)", "Bi1 and Bi2": "6 Y at 3.10 to 3.15 Å [octahedron]", "Sb": "6 Y at 3.05 to 3.09 Å [octahedron]", "Se": "6 Y (2 at 3.01 and 4 at 3.04 Å) [SeY₆ octahedron]"}, "lowest_mixture_of_other_formulas": [{"formula": "YBi", "space_group": "Fm-3m", "share_of_atoms": 0.5, "formation_energy_eV_per_atom": -1.141, "structure_is_from": "the Materials Project"}, {"formula": "Y3Sb2Se", "space_group": "Immm", "share_of_atoms": 0.5, "formation_energy_eV_per_atom": -1.634, "structure_is_from": "OQMD"}], "energy_above_that_mixture_meV_per_atom": 9}, "structure": {"cell": {"a": 19.02, "b": 4.363, "c": 8.733, "beta": 103.4}, "sites": [["Y", "4i", 0.1625, 0, 0.5845], ["Y", "4i", 0.1677, 0, 0.0804], ["Y", "4i", 0.4996, 0, 0.2567], ["Bi", "2a", 0, 0, 0], ["Bi", "4i", 0.3328, 0, 0.6651], ["Sb", "4i", 0.3346, 0, 0.1688], ["Se", "2c", 0, 0, 0.5]], "relaxed_in": "r²SCAN+rVV10", "before_relaxation": {"source": "a calculated one from the Alexandria database", "space_group": "C2/m", "cell": {"a": 19.108, "b": 4.39, "c": 8.789, "beta": 103.32}, "sites": [["Y", "4i", 0.1615, 0, 0.5845], ["Y", "4i", 0.1678, 0, 0.0794], ["Y", "4i", 0.4997, 0, 0.2584], ["Bi", "2a", 0, 0, 0], ["Bi", "4i", 0.3322, 0, 0.6653], ["Sb", "4i", 0.3345, 0, 0.1688], ["Se", "2c", 0, 0, 0.5]]}}, "notes_on_the_results": {"notes": ["No lower state came from starting with parallel spins."], "on_the_method": {"known_error": "On compounds with a large volume per atom in our tests, it missed measured formation enthalpies by 0.06 eV per atom and volumes by 1.7% on average. Its competing phases and elements may have used any of our builds. Put on one zero, their energies agreed within 0.13 meV per atom in nine of ten, but about one magnetic run in fifty ended in another state."}}, "run_times": {"relaxation_and_ground_state": ["The learned potential PET-MAD, first guess at the structure, which DFT may not use (12 atoms): 26 s on 4 vCPUs (Intel Xeon).", "r²SCAN+rVV10 single point (12 atoms, 36 k-points, spin-polarised): 24 s on 4 vCPUs (AMD EPYC).", "r²SCAN+rVV10 single point, 4 runs (12 atoms): from 6 s (96 k-points, light settings) to 14 s (288 k-points) on 16 vCPUs (AMD EPYC), summing to 39 s.", "r²SCAN+rVV10 relaxation (12 atoms, 120 k-points, 5 steps): 16 s on 16 vCPUs (AMD EPYC).", "r²SCAN+rVV10 single point with band energies (12 atoms, 135 k-points, bands at 196 k-points): 19 s on 16 vCPUs (AMD EPYC).", "r²SCAN+rVV10 single point with density of states (12 atoms, 80 k-points, 640-point k-mesh for the density of states): 26 s on 16 vCPUs (AMD EPYC).", "r²SCAN+rVV10+SOC single point with density of states (12 atoms, 80 k-points, 640-point k-mesh for the density of states): 70 s on 16 vCPUs (AMD EPYC).", "Together these used 49 vCPU-minutes."]}}